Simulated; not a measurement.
{"formula": "VTcSe4", "space_group": "Cm", "property": "Bader charges", "method": {"name": "r²SCAN+rVV10, with Bader's analysis of the density", "program": "our DFT code", "known_error": "In our tests on over 100 crystals, our DFT code's and VASP's mean charges of an element differed by 0.01 e in the median, and by about 0.3 e at most, in perchlorates, where our DFT code's match a calculation with all the electrons."}, "notes": ["Sites are numbered by element in the order of the structure's list, and are given only where an element's atoms differ by 0.05 e or more.", "A Bader charge is not an oxidation state: in a salt it's usually smaller, and in an alloy it also counts how the atoms share the space.", "Our own script averages the atoms' charges, and gives any maximum of the density on a bond between two like atoms of a non-metal or metalloid to those atoms.", "Electrons between the atoms, as in an electride, count as an atom's unless the density has a maximum there."], "structure": {"cell": {"a": 13.218, "b": 3.236, "c": 5.822, "beta": 102.26}, "sites": [["V", "2a", 0, 0, 0], ["Tc", "2a", 0.4888, 0, 0.6101], ["Se", "2a", 0.0997, 0, 0.4276], ["Se", "2a", 0.3902, 0, 0.1758], ["Se", "2a", 0.6328, 0, 0.9605], ["Se", "2a", 0.855, 0, 0.6632]], "relaxed_in": "r²SCAN+rVV10", "starting_structure": "a calculated one from the Alexandria database"}, "values": {"mean_charges_e": {"V": 1.34, "Tc": 0.62, "Se": -0.49}, "charges_of_unlike_sites_e": {"Se1": -0.45, "Se2": -0.55, "Se3": -0.53, "Se4": -0.42}, "mean_basin_volumes_Å3": {"V": 9.1, "Tc": 14.2, "Se": 24.6}}, "ground_state": {"method": "r²SCAN+rVV10", "program": "our DFT code", "energy_above_hull_meV_per_atom": 57, "magnetic_order": "none"}, "run_times": {"this_property": ["Our DFT code, r²SCAN+rVV10 single point with Bader charges (6 atoms, 756 k-points): 28 s on 16 vCPUs (Intel Xeon)."]}}